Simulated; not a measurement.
{"property": "capture of carriers at a defect's level", "host": "monoclinic HfO₂", "formula": "HfO2", "space_group": "P2_1/c", "defect": "Sc on a site of Hf next to W on a site of Hf", "symbol": "Sc_Hf–W_Hf", "level": "(+2/+1)", "series": ["Capture at the levels of Sc_Hf–W_Hf in monoclinic HfO₂", "Capture at the (+2/+1) level of Sc_Hf in monoclinic HfO₂, alone and with a neighbouring defect", "Capture at the (+2/+1) level of W_Hf in monoclinic HfO₂, alone and with a neighbouring defect"], "method": "Every value is calculated by DFT, and not measured, in our plane-wave PAW DFT code. Each is under its method's name: the screened hybrid HSE06; DD-r²SCAN, which is r²SCAN with a share of 1/ε∞ = 0.22 of unscreened exact exchange; the middle-range hybrid HISS; or plain r²SCAN, whose gap is too narrow. The cell has 144 sites, on r²SCAN's lattice, with one mean-value k-point and smooth cutoffs centred on 510 eV (HSE06 and HISS) and 540 eV (DD-r²SCAN and r²SCAN). Each charge's start came from a search of many sites, shapes and spins in r²SCAN and HSE06, on an earlier build. HSE06 relaxed those starts. To find two states that a downhill path joins, one charge's structure is then given the other charge and relaxed. Each method relaxed both states at those spins, and followed each along the line through the minima, with closed shells kept unpolarised. Lower electronic states were searched for at both minima's structures, and not at the other points. The points take a looser SCF tolerance than the default, which moved a test's energy by under 0.2 meV. Where the carrier leaves its orbital on the defect, the difference of the two curves is extended as a straight line. Levels have Kumagai and Oba's correction (Phys. Rev. B 89, 195205), and count from that method's own band edges. The ions beyond the cell are added, as a second vibration that a point charge displaces, to the relaxation energies, Huang–Rhys factors, light, barriers and cross-sections. Cross-sections follow Alkauskas, Yan and Van de Walle (Phys. Rev. B 90, 075202), on each method's anharmonic curves. All take HSE06's electron–phonon coupling with the bands within 26 meV of the edge, uncorrected for the cell's charge, and a point charge's Sommerfeld factor at HSE06's harmonic mean mass. That analysis is by our own code. There is no spin–orbit coupling, dispersion term, vibrational entropy or narrowing of the gap by vibrations.", "lab_check": {"result": "This kind missed most of the marks that were set before it was compared with measurements. Only its levels passed. The figures are HSE06's, mostly for Si, Ge and GaN, and no gate oxide or silicon nitride was checked.", "levels": "Passed in HSE06 and DD-r²SCAN, and missed in the other two. 55 of 57 were found, and missed by 0.13 eV on average (10% of the gap), and by up to 0.67. DD-r²SCAN's missed by 0.13, HISS's by 0.18 and r²SCAN's by 0.28. Differences within a host missed by 0.14 eV, which is 90% of their mean size, though those over 0.2 eV had the right sign in 93% of pairs. The only three in oxides (Ga₂O₃ and ZnO) were all about 0.4 eV too shallow (34 to 71% of their depth). HSE06's gaps of GaN and AlN are 8% too narrow, and the other hybrids' 5 to 16% too wide. Oxides' gaps may be further off.", "relaxation_energies": "Missed. 20 were too large by 0.17 eV on average (53% of the measured mean), as an offset and not a factor, and the other hybrids' were larger still. In GaN about 0.07 eV of that comes from how the measured ones are defined. Changes within a host were good to 28%, and those over 0.1 eV had the right sign in 96% of pairs. Ten phonon energies were 37% too low, largely as they leave out the ions beyond the cell.", "light": "Missed. All 16 energies were too low, by 0.45 eV on average (17%; DD-r²SCAN's missed by 12% and HISS's by 11%) and by up to 1.3 in ZnO, though changes over 0.2 eV within a host all had the right sign. Ten widths in GaN were within 11% on average, but their order was unreliable.", "cross_sections": "Missed badly. 30 of 44 got a value. The 16 that release under three times their relaxation energy were off by a median factor of 10, and by up to 10⁵. The other 14 were off by a median factor of about 6,000, and by up to 10¹⁰ or more, nearly all too low, as were all 7 at attractive centres.", "barriers": "Missed. The cross-sections' own had a value for only 11, which missed by 0.02 eV on average, or as much as their size. Of the 16 classical barriers on the curves, 8 were under 0.1 eV, and the rest were 0.12 to 2.3 eV. So a high barrier or a small cross-section here doesn't show that the real capture is slow."}, "known_error": "A random sample, of 69 levels of 25 defects, was repeated in HSE06 in a cell about twice as large, at one k-point. In gaps over 2 eV the levels moved by 0.3% of the gap on average, the relaxation energies by 1.5% of their mean and the barriers by 5% of theirs. In narrower gaps those were 1.3%, 7% and 27%, the last mostly in a few cases. Cross-sections typically moved under twofold, but at worst by over 10⁵ (in Ge). By the later, fuller set of those repeats, about one in nine distances between the minima, and one in seven Huang–Rhys factors, moved by 10% or more. Searching 26 crossings in all coordinates changed their barriers by about 20% of their mean, and lowered 5 by over 0.1 eV. In a small cell, VASP's HSE06 repeated 172 sums of the two relaxation energies to 0.3% of their mean in the wider gaps, and to 0.5% in the narrower. In one more it ended in another electronic state, and was 55% higher. A barrier that rests on an extended curve is rough. Searching 61 defects again, with three times the random moves, found a lower state at 7 of their 183 stable charges (4%).", "definitions": "Q is the mass-weighted distance along the straight line from the higher charge's minimum (x = 0) to the lower's (x = 1). A charge's relaxation energy is its energy at the other's structure above its own minimum. Its phonon energy is from the cell's curvature along Q about that minimum, and its Huang–Rhys factor counts the phonons in its relaxation. A barrier on the curves is the least classical energy at which the two states meet, with the carrier at its band's edge. Tunnelling or a crossing off the line can make a real activation energy far lower, and a repulsive centre's field adds to it. Marcus's is (released − λ)²/4λ, for the mean relaxation energy λ, where the two are within twofold. A capture is inverted if it releases more than the final charge's relaxation energy. Light's energies are vertical ones, between the level and that band's edge. They're given where they lie in the gap and both charges keep the carrier on the defect, and don't show that it glows. A width is at half height, for a Gaussian. It takes one vibration along the line for all those in the cell, and so is narrower than they would give wherever soft and stiff ones both take part. A cross-section is for direct capture by many phonons alone, into one final structure, and is the coefficient over √(3kT/m), with the density-of-states mass. It leaves out capture through excited or hydrogen-like states, other vibrations, Auger capture and light, so a real one can be far larger. The carrier is taken to be in its band, though many oxides trap holes by themselves. A host's atom between the sites, with an empty site beside it, has sometimes just swung aside by about 1 Å, with its bonds whole. A small v is a vacancy.", "notes_with_values_in_HSE06_unless_they_name_another_method": ["In this host HSE06 traps a hole with no defect, about 0.11 eV from its band's edge. So a defect binds one only by as much as its level is deeper than that.", "Some of these results are doubtful; see the notes after them."], "band_gap_eV": {"HSE06": 5.72, "DD-r²SCAN": 6.58, "HISS": 6.58, "r²SCAN": 4.59}, "level_above_valence_band_eV": {"HSE06": 0.17, "DD-r²SCAN": 0.66, "HISS": 0.7}, "distance_between_the_minima_u½Å": {"HSE06": 3.05, "DD-r²SCAN": 3.17, "HISS": 3.26}, "longest_move_of_an_atom_Å": {"HSE06": 0.16, "DD-r²SCAN": 0.17, "HISS": 0.17}, "part_of_each_relaxation_energy_from_ions_beyond_the_cell_eV": 0.28, "states": [{"charge": 2, "net_spin_μB": 1, "structure_in_HSE06": "One Sc lies on a 7-fold site of Hf, with 7 O at 2.08 to 2.30 Å. One W lies on a 7-fold site of Hf, with 7 O at 1.84 to 2.24 Å. Those two atoms are 3.31 Å apart.", "relaxation_is_a_rough_one_from_an_extended_curve_in": "HSE06, DD-r²SCAN and HISS", "relaxation_energy_eV": {"HSE06": 1.07, "DD-r²SCAN": 1.16, "HISS": 1.37}, "phonon_energy_meV": {"HSE06": 28, "DD-r²SCAN": 29, "HISS": 30}, "Huang_Rhys_factor": {"HSE06": 32.0, "DD-r²SCAN": 34.0, "HISS": 40.0}}, {"charge": 1, "net_spin_μB": 0, "structure_in_HSE06": "One Sc lies on a 7-fold site of Hf, with 7 O at 2.04 to 2.30 Å. One W lies on a 7-fold site of Hf, with 7 O at 1.84 to 2.21 Å. Those two atoms are 3.30 Å apart.", "relaxation_energy_eV": {"HSE06": 1.28, "DD-r²SCAN": 1.37, "HISS": 1.46}, "phonon_energy_meV": {"HSE06": 31, "DD-r²SCAN": 31, "HISS": 32}, "Huang_Rhys_factor": {"HSE06": 35.0, "DD-r²SCAN": 38.0, "HISS": 40.0}}], "electron_capture": {"reaction": "Sc_Hf–W_Hf(+2) + e⁻ → Sc_Hf–W_Hf(+1)", "centre": "attractive", "energy_released_eV": {"HSE06": 5.55, "DD-r²SCAN": 5.92, "HISS": 5.88}, "barrier_on_the_curves_eV": {"HSE06": "over 2.5", "DD-r²SCAN": "over 2.5", "HISS": "over 2.5"}, "Marcus's_barrier_eV": {"HSE06": "over 2.5", "DD-r²SCAN": "over 2.5", "HISS": "over 2.5"}, "emitted_light_eV": {"HSE06": 4.27, "DD-r²SCAN": 4.55, "HISS": 4.42}, "its_width_at_0_K_eV": {"HSE06": 0.55, "DD-r²SCAN": 0.55, "HISS": 0.56}, "doubts_on_the_cross_section": "In HSE06 the capture releases over three times its relaxation energy, where one vibration gives far too little, and other routes usually take over. An attractive centre often captures much faster through its hydrogen-like states.", "direct_multiphonon_cross_section_at_300_K_cm²": {"HSE06": "under 1e-24", "DD-r²SCAN": "under 1e-24", "HISS": "under 1e-24"}, "in_HSE06": {"coupling_eV_per_u½Å": 0.0075, "coupling_taken_at": "Sc_Hf–W_Hf(+2)", "Sommerfeld_factor_at_300_K": 21.0}}, "hole_capture": {"reaction": "Sc_Hf–W_Hf(+1) + h⁺ → Sc_Hf–W_Hf(+2)", "centre": "repulsive", "energy_released_eV": {"HSE06": 0.17, "DD-r²SCAN": 0.66, "HISS": 0.7}, "barrier_rests_on_an_extended_curve_in": "HSE06 and DD-r²SCAN", "barrier_on_the_curves_eV": {"DD-r²SCAN": 0.07, "HISS": 0.09}, "Marcus's_barrier_eV": {"HSE06": 0.22, "DD-r²SCAN": 0.07, "HISS": 0.09}, "absorbed_light_that_frees_the_carrier_eV": {"HSE06": 1.45, "DD-r²SCAN": 2.03, "HISS": 2.15}, "direct_multiphonon_cross_section_at_300_K_cm²": {"HSE06": 4.1e-20, "DD-r²SCAN": 1.3e-17, "HISS": 4.4e-18}, "its_range_among_the_hybrids_in_decades": 2.5, "in_HSE06": {"coupling_eV_per_u½Å": 0.051, "coupling_taken_at": "Sc_Hf–W_Hf(+2)", "Sommerfeld_factor_at_300_K": 0.0014, "coefficient_at_300_K_cm³_per_s": 2.7e-13, "cross_section_cm²": {"150 K": 6.3e-23, "450 K": 7.2e-19}, "its_activation_energy_near_300_K_eV": 0.21}}, "agreement_between_methods": {"the_level_lies": {"in the gap's lower half": "HSE06, DD-r²SCAN and HISS"}, "the_lower_barrier_on_the_curves_is": {"the hole's": "HSE06, DD-r²SCAN and HISS"}, "the_electron's_capture_is": {"inverted": "HSE06, DD-r²SCAN and HISS"}, "the_hole's_capture_is": {"not inverted": "HSE06, DD-r²SCAN and HISS"}, "range_of_λ_among_the_hybrids_as_percent_of_its_mean": 19}, "atoms_in_HSE06": {"orbital_that_takes_the_carrier": "By Löwdin's projections at x = 0.5 and one k-point, which can make like atoms differ, it has 60% on O9 (mostly p), 8% on O14 (mostly p) and 7% on O13 (mostly p), and 6% on the half of the atoms that is furthest from the defect.", "bonds_and_near_distances_that_change_most_Å_from_+2_to_+1": ["O9–Sc1 2.177 → 2.036", "Hf1–O9 2.254 → 2.116", "O8–Sc1 2.129 → 2.259", "Hf2–O9 2.144 → 2.018", "Hf2–O17 2.091 → 2.191", "Hf2–O15 2.168 → 2.260"], "columns": "atom | place at x = 0, in Å from the defect's middle | move to x = 1, in Å | moments at x = 0 and 1, in μB | Bader charges likewise", "nearest_atoms": ["Sc1 | -1.25 0.17 -1.07 | 0.08 0.10 -0.05 | 0.01 0.00 | 2.19 2.19", "W1 | 1.25 -0.17 1.07 | 0.01 -0.01 0.00 | 0.00 0.00 | 3.23 3.22", "O1 | -0.24 0.90 0.87 | 0.01 -0.01 0.02 | 0.01 0.00 | -1.19 -1.19", "O2 | 0.18 -1.53 1.72 | 0.00 -0.01 0.02 | 0.00 0.00 | -1.21 -1.22", "O3 | 1.90 1.19 2.35 | 0.01 0.01 0.01 | 0.00 0.00 | -1.30 -1.32", "O4 | 0.63 -0.70 -0.74 | 0.01 -0.04 0.04 | 0.03 0.00 | -1.26 -1.26", "O5 | 2.76 -1.18 0.21 | 0.02 -0.01 0.00 | 0.00 0.00 | -1.32 -1.33", "O6 | -1.84 -1.21 -2.51 | 0.02 0.02 -0.01 | 0.00 0.00 | -1.40 -1.40", "O7 | -2.65 1.40 -0.07 | 0.00 0.01 0.00 | 0.00 0.00 | -1.41 -1.41", "O8 | -2.25 -1.28 0.12 | 0.01 0.00 -0.01 | 0.00 0.00 | -1.40 -1.40", "O9 | 0.05 1.77 -1.78 | -0.05 0.03 -0.03 | 0.78 0.00 | -0.83 -1.35", "O10 | 2.36 -1.17 2.68 | 0.00 0.01 -0.01 | 0.00 0.00 | -1.35 -1.35", "O11 | 2.35 1.38 -0.12 | -0.02 -0.04 0.01 | 0.00 0.00 | -1.37 -1.37", "O12 | -2.27 1.35 -2.74 | -0.06 0.00 -0.01 | 0.01 0.00 | -1.40 -1.40", "Hf1 | -0.77 2.48 -3.76 | 0.03 -0.05 0.07 | 0.00 0.00 | 2.77 2.77", "O13 | 0.43 0.95 -4.37 | 0.01 -0.01 -0.07 | 0.05 0.00 | -1.34 -1.36", "Hf2 | 1.84 2.93 -1.54 | -0.14 -0.07 -0.01 | 0.01 0.00 | 2.76 2.77", "O14 | 0.53 4.29 -0.80 | 0.03 0.10 -0.01 | 0.06 0.00 | -1.33 -1.36", "O15 | 2.88 3.92 0.09 | -0.02 -0.03 0.01 | 0.00 0.00 | -1.41 -1.41", "O16 | 0.98 3.54 -3.39 | 0.00 0.00 -0.03 | 0.01 0.00 | -1.36 -1.36", "O17 | 3.33 4.02 -2.52 | -0.03 -0.02 0.00 | 0.00 0.00 | -1.40 -1.41"]}, "curves_in_HSE06": {"columns": "x | Q in u½Å | the cell's energy in eV above its own minimum, of Sc_Hf–W_Hf(+2) | of Sc_Hf–W_Hf(+1). Brackets mark a point that the curve leaves out, as one charge's electrons are changing their state there or before it, and a dash one that wasn't obtained.", "points": ["-1.70 | -5.18 | 2.604 | 6.630", "-1.25 | -3.82 | 1.403 | 4.711", "-0.83 | -2.52 | 0.605 | 3.163", "-0.42 | -1.27 | 0.152 | 1.948", "0.00 | 0.00 | 0.000 | 0.996", "0.25 | 0.76 | 0.051 | 0.570", "0.50 | 1.53 | 0.193 | 0.258", "0.75 | 2.29 | (0.360) | 0.066", "1.00 | 3.05 | (0.376) | 0.000", "1.37 | 4.17 | (0.507) | 0.149", "1.73 | 5.28 | (0.942) | 0.613", "2.09 | 6.38 | (1.712) | 1.415", "2.46 | 7.50 | (2.882) | 2.618"]}, "host_crystal": {"primitive_cell_Å": ["5.1136 0.0000 -0.0068", "0.0000 5.1816 0.0000", "-0.8647 0.0000 5.2237"], "supercell_matrix": [[-1, 2, -1], [1, 2, 1], [2, -1, -1]], "nearest_image_Å": 12.4, "means_over_directions_in_r²SCAN": {"optical_permittivity": 4.55, "static_permittivity": 17.6, "mean_longitudinal_optical_phonon_meV": 83}, "masses_of_one_band_and_valley_in_HSE06": {"electron": {"density_of_states": 1.6, "harmonic_mean": 1.3}, "hole": {"density_of_states": 3.1, "harmonic_mean": 2.7}}}, "notes_on_the_results": {"notes_with_values_in_HSE06_unless_they_name_another_method": ["In r²SCAN a carrier spread over the cell on relaxing, so there are no values.", "With no defect, this host traps two holes in HSE06 as an O–O bond, and this level is little deeper than that, if at all. "]}, "run_times": ["HSE06 relaxation and search for lower electronic states in our DFT code, 3 runs (144 atoms): 30 to 39 s each on one H100.", "HSE06 in our DFT code: both charges' relaxations, the points of both curves, and the searches for lower electronic states (144 atoms): 277 s on one H100.", "HSE06 relaxation of the perfect supercell, and band edges in the primitive cell, in our DFT code (144 atoms): 19 s on one H200.", "HSE06 electron–phonon couplings with the band edges in our DFT code (144 atoms): 135 s on one H100.", "DD-r²SCAN in our DFT code: both charges' relaxations, the points of both curves, and the searches for lower electronic states (144 atoms): 341 s on one H100.", "DD-r²SCAN relaxation of the perfect supercell, and band edges in the primitive cell, in our DFT code (144 atoms): 17 s on one H200.", "HISS in our DFT code: both charges' relaxations, the points of both curves, and the searches for lower electronic states (144 atoms): 429 s on one H100.", "HISS relaxation of the perfect supercell, and band edges in the primitive cell, in our DFT code (144 atoms): 49 s on one H200.", "r²SCAN in our DFT code: both charges' relaxations, the points of both curves, and the searches for lower electronic states (144 atoms): 1,160 s on 32 vCPUs (AMD EPYC 9755).", "r²SCAN relaxation of the perfect supercell, and band edges in the primitive cell, in our DFT code (144 atoms): 20 s on 32 vCPUs (AMD EPYC)."]}